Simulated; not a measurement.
{"material": "β-Al₀.₅Ga₁.₅O₃/β-Al₁.₅Ga₀.₅O₃ on β-Al₁.₅Ga₀.₅O₃(001)", "family": "junctions of β-Ga₂O₃'s alloys", "design": {"substrate": "beta-Al1.5Ga0.5O3", "face": "001", "first": "beta-Al0.5Ga1.5O3", "second": "beta-Al1.5Ga0.5O3"}, "junction": "β-Al₀.₅Ga₁.₅O₃/β-Al₁.₅Ga₀.₅O₃ on β-Al₁.₅Ga₀.₅O₃(001)", "structure": "β-gallia", "substrate": "β-Al₁.₅Ga₀.₅O₃", "face": "(001)", "method": {"program": "dft", "version": "0.2.0 for most permittivities and relaxations of superlattices", "settings": "PAW at 520 eV. Each layer is relaxed in r²SCAN as a strained bulk crystal. Its band edges are those of a dielectric-dependent hybrid, which is PBE0 with its share of exact exchange set once to the inverse of the layer's electronic permittivity in r²SCAN. r²SCAN adds the shifts from a finer k-mesh and from spin–orbit coupling. The potentials at the atoms of an r²SCAN superlattice line up the two layers, whose middles are held while the interfaces relax, and the barriers are the mean of its two interfaces'."}, "check_against_measurements": {"summary": "The barrier for electrons was compared with 10 measured junctions of β-(Al,Ga)₂O₃ on β-Ga₂O₃ (Bhuiyan et al., 2020, 2021 and 2023; Wakabayashi et al., 2018), each a valence offset from photoemission plus measured gaps, with up to 52% Al, which was rounded to eighths. Its mean error was 0.07 eV in a value and 0.12 eV in a change between two junctions, but nine of the ten come from one laboratory and are uncertain by 0.15 to 0.2 eV, and four are on (100), which isn't offered here since its calculated value depends by up to 0.2 eV on where the alloy's cell is cut. The barrier for holes, on which the type of alignment rests, failed its check, and the face's effect, alloys with In or more Al, other substrates and the gaps are unchecked.", "properties": {"barrier for electrons": {"bar": "met", "least_change_taken_as_resolved": "0.2 eV"}}, "failed": {"barrier for holes": "an error in a change of 0.133 eV, against a bar of 0.06 and 0.125 for predicting no change"}}, "warnings": "An alloy is one small ordered cell, the interfaces are undoped, and the atoms don't vibrate. Whether a layer could be grown, or would relax its strain, separate or take another structure, is untested.", "definitions": "The barrier for electrons is the second layer's conduction edge less the first's, and that for holes is the first's valence edge less the second's. Of the four methods, the last is the result, and the only one that the check against measurements speaks of. The substrate only sets the lattice in the plane. Strain is positive under tension, against a lattice that in an alloy is interpolated linearly between calculated ones.", "barriers_from_the_first_layer_into_the_second_eV": {"r²SCAN": {"electrons": 0.954, "holes": -0.05}, "HSE06": {"electrons": 0.91, "holes": -0.005}, "dielectric-dependent hybrid": {"electrons": 1.049, "holes": 0.252}, "that hybrid with spin–orbit coupling": {"electrons": 1.048, "holes": 0.252}}, "calculated_alignment": "straddling (type I)", "layers": [{"material": "β-Al₀.₅Ga₁.₅O₃", "is_an_ordered_model_of_an_alloy": true, "strains_along_the_cell_vectors_in_the_plane_percent": [-1.84, -2.16], "principal_strains_in_the_plane_percent": [-2.16, -1.84], "strain_along_the_growth_percent": 1.23, "mean_bonds_A": {"Al–O": 1.922, "Ga–O": 1.972, "Ga–O in tetrahedra": 1.834}, "electronic_permittivity_r2scan": 3.54, "share_of_exact_exchange": 0.282, "orbitals_of_the_edges_r2scan": {"valence": {"O 2p": 0.984, "Ga 3d": 0.006}, "conduction": {"O 2s": 0.31, "O 2p": 0.049, "Al 3s": 0.07, "Ga 4s": 0.551, "Ga 4p": 0.02}}, "gap_eV": {"r²SCAN": 3.546, "HSE06": 4.68, "dielectric-dependent hybrid": 5.741, "that hybrid with spin–orbit coupling": 5.741}, "structure_before_relaxing_A": {"symbols": ["O", "O", "O", "O", "O", "O", "O", "O", "O", "O", "O", "O", "Al", "Ga", "Al", "Ga", "Ga", "Ga", "Ga", "Ga"], "cell": [[11.919, 0.0, 0.0], [0.0, 2.942, 0.0], [-1.397861, 0.0, 5.661204]], "positions": [[1.81287, 0.0, 0.622732], [7.77237, 1.471, 0.622732], [5.552574, 0.0, 1.45493], [11.512074, 1.471, 1.45493], [9.246148, 0.0, 2.473946], [3.286648, 1.471, 2.473946], [1.274991, 0.0, 3.187258], [7.234491, 1.471, 3.187258], [4.968565, 0.0, 4.206275], [-0.990935, 1.471, 4.206275], [8.708269, 0.0, 5.038472], [2.748769, 1.471, 5.038472], [7.427612, 0.0, 1.777618], [1.468112, 1.471, 1.777618], [3.093527, 0.0, 3.883586], [9.053027, 1.471, 3.883586], [10.559728, 0.0, 1.160547], [4.600228, 1.471, 1.160547], [-0.03859, 0.0, 4.500658], [5.92091, 1.471, 4.500658]]}, "structure_after_relaxing_A": {"symbols": ["O", "O", "O", "O", "O", "O", "O", "O", "O", "O", "O", "O", "Al", "Ga", "Al", "Ga", "Ga", "Ga", "Ga", "Ga"], "cell": [[11.919, 0.0, 0.0], [0.0, 2.942, 0.0], [-1.390258, 0.0, 5.661877]], "positions": [[1.900044, 0.0, 0.641416], [7.765231, 1.471, 0.67117], [5.588134, 0.0, 1.430815], [11.51793, 1.471, 1.435226], [9.199, -0.0, 2.451589], [3.33535, 1.471, 2.534489], [1.329742, 0.0, 3.210288], [7.193392, 1.471, 3.127389], [4.940607, -0.0, 4.231062], [-0.989189, 1.471, 4.226651], [8.628698, -0.0, 5.020461], [2.76351, 1.471, 4.990707], [7.383984, -0.0, 1.791636], [1.476046, 1.471, 1.817397], [3.144758, 0.0, 3.870241], [9.052696, 1.471, 3.84448], [10.489164, -0.0, 1.122914], [4.559506, 1.471, 1.11942], [0.039577, 0.0, 4.538963], [5.969236, 1.471, 4.542457]]}}, {"material": "β-Al₁.₅Ga₀.₅O₃", "is_an_ordered_model_of_an_alloy": true, "strains_along_the_cell_vectors_in_the_plane_percent": [0.0, 0.0], "principal_strains_in_the_plane_percent": [0.0, 0.0], "strain_along_the_growth_percent": -0.12, "mean_bonds_A": {"Al–O": 1.928, "Al–O in tetrahedra": 1.771, "Ga–O in tetrahedra": 1.837}, "electronic_permittivity_r2scan": 3.16, "share_of_exact_exchange": 0.317, "orbitals_of_the_edges_r2scan": {"valence": {"O 2p": 0.98, "Al 3p": 0.01}, "conduction": {"O 2s": 0.3, "O 2p": 0.085, "Al 3s": 0.257, "Al 3p": 0.016, "Ga 4s": 0.339}}, "gap_eV": {"r²SCAN": 4.451, "HSE06": 5.584, "dielectric-dependent hybrid": 7.041, "that hybrid with spin–orbit coupling": 7.041}, "structure_before_relaxing_A": {"symbols": ["O", "O", "O", "O", "O", "O", "O", "O", "O", "O", "O", "O", "Al", "Al", "Al", "Al", "Al", "Ga", "Al", "Ga"], "cell": [[11.919, 0.0, 0.0], [0.0, 2.942, 0.0], [-1.369916, 0.0, 5.498929]], "positions": [[1.815944, 0.0, 0.604882], [7.775444, 1.471, 0.604882], [5.559756, 0.0, 1.413225], [11.519256, 1.471, 1.413225], [9.25836, 0.0, 2.403032], [3.29886, 1.471, 2.403032], [1.290724, 0.0, 3.095897], [7.250224, 1.471, 3.095897], [4.989329, 0.0, 4.085704], [-0.970171, 1.471, 4.085704], [8.73314, 0.0, 4.894047], [2.77364, 1.471, 4.894047], [7.436386, 0.0, 1.726664], [1.476886, 1.471, 1.726664], [3.112698, 0.0, 3.772265], [9.072198, 1.471, 3.772265], [10.565457, 0.0, 1.12728], [4.605957, 1.471, 1.12728], [-0.016373, 0.0, 4.371649], [5.943127, 1.471, 4.371649]]}, "structure_after_relaxing_A": {"symbols": ["O", "O", "O", "O", "O", "O", "O", "O", "O", "O", "O", "O", "Al", "Al", "Al", "Al", "Al", "Ga", "Al", "Ga"], "cell": [[11.919, 0.0, 0.0], [0.0, 2.942, 0.0], [-1.387633, 0.0, 5.492395]], "positions": [[1.727608, -0.0, 0.600031], [7.792069, 1.471, 0.639544], [5.633842, 0.0, 1.432929], [11.488919, 1.471, 1.406764], [9.287305, 0.0, 2.391076], [3.22458, 1.471, 2.393696], [1.244062, -0.0, 3.101319], [7.306787, 1.471, 3.098699], [4.897525, -0.0, 4.059466], [-0.957552, 1.471, 4.085631], [8.803759, 0.0, 4.892364], [2.739298, 1.471, 4.852851], [7.465743, 0.0, 1.759684], [1.407232, 1.471, 1.727306], [3.065624, -0.0, 3.732711], [9.124135, 1.471, 3.765089], [10.564383, -0.0, 1.12047], [4.591898, 1.471, 1.123954], [-0.033016, 0.0, 4.371924], [5.939469, 1.471, 4.368441]]}}], "superlattice": {"thicknesses_A": {"β-Al₀.₅Ga₁.₅O₃": 14.2, "β-Al₁.₅Ga₀.₅O₃": 13.7}, "atoms_held": [1, 4, 7, 10, 13, 16, 19, 21, 23, 25, 26, 28, 31, 34, 37, 39, 41, 44, 46, 48, 51, 53, 54, 56, 58, 60, 63, 66, 69, 72, 75, 78, 80, 82, 85, 88, 91, 93, 95, 98], "structure_before_relaxing_A": {"symbols": ["O", "O", "O", "O", "O", "O", "O", "O", "O", "O", "O", "O", "O", "O", "O", "O", "O", "O", "O", "O", "O", "O", "O", "O", "O", "O", "O", "O", "O", "O", "Al", "Al", "Al", "Ga", "Ga", "Ga", "Al", "Al", "Ga", "Ga", "Ga", "Ga", "Ga", "Ga", "Ga", "Ga", "Ga", "Ga", "Ga", "Ga", "O", "O", "O", "O", "O", "O", "O", "O", "O", "O", "O", "O", "O", "O", "O", "O", "O", "O", "O", "O", "O", "O", "O", "O", "O", "O", "O", "O", "O", "O", "Al", "Al", "Al", "Al", "Al", "Al", "Al", "Al", "Al", "Al", "Al", "Al", "Ga", "Ga", "Al", "Al", "Al", "Ga", "Ga", "Ga"], "cell": [[11.919, 0.0, 0.0], [0.0, 2.942, 0.0], [4.974273, 0.0, 27.88568]], "positions": [[1.900044, 0.0, 0.641416], [12.428786, 0.0, 6.303293], [11.038528, 0.0, 11.96517], [7.765231, 1.471, 0.67117], [6.374973, 1.471, 6.333047], [4.984715, 1.471, 11.994924], [5.588134, 0.0, 1.430815], [4.197876, 0.0, 7.092692], [2.807618, 0.0, 12.754569], [11.51793, 1.471, 1.435226], [10.127672, 1.471, 7.097103], [8.737414, 1.471, 12.75898], [9.199, 0.0, 2.451589], [7.808742, 0.0, 8.113466], [6.418484, 0.0, 13.775343], [3.33535, 1.471, 2.534489], [1.945092, 1.471, 8.196366], [12.473834, 1.471, 13.858243], [1.329742, 0.0, 3.210288], [11.858484, 0.0, 8.872165], [7.193392, 1.471, 3.127389], [5.803134, 1.471, 8.789266], [4.940607, 0.0, 4.231062], [3.550349, 0.0, 9.892939], [10.929811, 1.471, 4.226651], [9.539553, 1.471, 9.888528], [8.628698, 0.0, 5.020461], [7.23844, 0.0, 10.682338], [2.76351, 1.471, 4.990707], [13.292252, 1.471, 10.652584], [7.383984, 0.0, 1.791636], [5.993726, 0.0, 7.453513], [4.603468, 0.0, 13.11539], [1.476046, 1.471, 1.817397], [12.004788, 1.471, 7.479274], [10.61453, 1.471, 13.141151], [3.144758, 0.0, 3.870241], [1.7545, 0.0, 9.532118], [9.052696, 1.471, 3.84448], [7.662438, 1.471, 9.506357], [10.489164, 0.0, 1.122914], [9.098906, 0.0, 6.784791], [7.708648, 0.0, 12.446668], [4.559506, 1.471, 1.11942], [3.169248, 1.471, 6.781297], [13.69799, 1.471, 12.443174], [11.958577, 0.0, 4.538963], [10.568319, 0.0, 10.20084], [5.969236, 1.471, 4.542457], [4.578978, 1.471, 10.204334], [9.477147, 0.0, 17.500921], [8.089514, 0.0, 22.993316], [3.622608, 1.471, 17.540434], [14.153974, 1.471, 23.032829], [13.383381, 0.0, 18.333819], [11.995748, 0.0, 23.826214], [7.319457, 1.471, 18.307654], [5.931824, 1.471, 23.800049], [5.117843, 0.0, 19.291966], [15.64921, 0.0, 24.784361], [10.974119, 1.471, 19.294586], [9.586486, 1.471, 24.786981], [10.381234, 0.0, 14.509814], [8.993601, 0.0, 20.002209], [7.605968, 0.0, 25.494604], [4.524958, 1.471, 14.507194], [15.056326, 1.471, 19.999589], [13.668693, 1.471, 25.491984], [14.034696, 0.0, 15.467961], [12.647064, 0.0, 20.960356], [11.25943, 0.0, 26.452751], [8.179619, 1.471, 15.494126], [6.791987, 1.471, 20.986521], [5.404353, 1.471, 26.478916], [6.02193, 0.0, 16.300859], [4.634298, 0.0, 21.793254], [15.165665, 0.0, 27.285649], [11.87647, 1.471, 16.261346], [10.488837, 1.471, 21.753741], [9.101204, 1.471, 27.246136], [15.215282, 0.0, 18.660574], [13.827648, 0.0, 24.152969], [9.156771, 1.471, 18.628196], [7.769138, 1.471, 24.120591], [12.202796, 0.0, 15.141206], [10.815163, 0.0, 20.633601], [9.42753, 0.0, 26.125996], [6.342307, 1.471, 15.173584], [4.954674, 1.471, 20.665979], [15.486041, 1.471, 26.158374], [6.394922, 0.0, 18.02136], [5.007288, 0.0, 23.513755], [12.341437, 1.471, 18.024844], [10.953804, 1.471, 23.517239], [9.104156, 0.0, 15.780419], [7.716522, 0.0, 21.272814], [6.32889, 0.0, 26.765209], [3.157641, 1.471, 15.776936], [13.689008, 1.471, 21.269331], [12.301375, 1.471, 26.761726]]}, "structure_after_relaxing_A": {"symbols": ["O", "O", "O", "O", "O", "O", "O", "O", "O", "O", "O", "O", "O", "O", "O", "O", "O", "O", "O", "O", "O", "O", "O", "O", "O", "O", "O", "O", "O", "O", "Al", "Al", "Al", "Ga", "Ga", "Ga", "Al", "Al", "Ga", "Ga", "Ga", "Ga", "Ga", "Ga", "Ga", "Ga", "Ga", "Ga", "Ga", "Ga", "O", "O", "O", "O", "O", "O", "O", "O", "O", "O", "O", "O", "O", "O", "O", "O", "O", "O", "O", "O", "O", "O", "O", "O", "O", "O", "O", "O", "O", "O", "Al", "Al", "Al", "Al", "Al", "Al", "Al", "Al", "Al", "Al", "Al", "Al", "Ga", "Ga", "Al", "Al", "Al", "Ga", "Ga", "Ga"], "cell": [[11.919, 0.0, 0.0], [0.0, 2.942, 0.0], [4.974273, 0.0, 27.88568]], "positions": [[1.827949, 0.0, 0.586861], [12.428786, 0.0, 6.303293], [11.02174, -0.0, 11.964142], [7.77902, 1.471, 0.680786], [6.374973, 1.471, 6.333047], [5.006405, 1.471, 12.001328], [5.606615, 0.0, 1.439517], [4.197876, 0.0, 7.092692], [2.832058, -0.0, 12.773424], [11.505749, 1.471, 1.494928], [10.127672, 1.471, 7.097103], [8.721158, 1.471, 12.713802], [9.199746, -0.0, 2.457186], [7.808742, 0.0, 8.113466], [6.44332, -0.0, 13.815527], [3.324123, 1.471, 2.521824], [1.945092, 1.471, 8.196366], [12.444359, 1.471, 13.826548], [1.332007, 0.0, 3.207347], [11.858484, 0.0, 8.872165], [7.197035, 1.471, 3.133074], [5.803134, 1.471, 8.789266], [4.937021, 0.0, 4.221619], [3.550349, 0.0, 9.892939], [10.926374, 1.471, 4.247499], [9.539553, 1.471, 9.888528], [8.628698, 0.0, 5.020461], [7.22058, -0.0, 10.674419], [2.76351, 1.471, 4.990707], [13.301027, 1.471, 10.658042], [7.397723, -0.0, 1.80928], [5.993726, 0.0, 7.453513], [4.64302, 0.0, 13.128823], [1.471522, 1.471, 1.789498], [12.004788, 1.471, 7.479274], [10.581309, 1.471, 13.1311], [3.131723, -0.0, 3.871122], [1.7545, 0.0, 9.532118], [9.059613, 1.471, 3.85112], [7.662438, 1.471, 9.506357], [10.500901, -0.0, 1.135729], [9.098906, 0.0, 6.784791], [7.685817, -0.0, 12.439684], [4.577087, 1.471, 1.148646], [3.169248, 1.471, 6.781297], [13.711733, 1.471, 12.44508], [11.958577, 0.0, 4.538963], [10.564787, -0.0, 10.199241], [5.969236, 1.471, 4.542457], [4.583465, 1.471, 10.206962], [9.46329, 0.0, 17.493255], [8.089514, 0.0, 22.993316], [3.630557, 1.471, 17.5455], [14.153974, 1.471, 23.032829], [13.383381, 0.0, 18.333819], [11.992177, 0.0, 23.819729], [7.319457, 1.471, 18.307654], [5.929925, 1.471, 23.810945], [5.117843, 0.0, 19.291966], [15.65023, 0.0, 24.780118], [10.974119, 1.471, 19.294586], [9.590608, 1.471, 24.793855], [10.402966, -0.0, 14.547194], [8.993601, 0.0, 20.002209], [7.607515, -0.0, 25.497383], [4.496759, 1.471, 14.47767], [15.056326, 1.471, 19.999589], [13.659344, 1.471, 25.482518], [14.059252, -0.0, 15.482154], [12.647064, 0.0, 20.960356], [11.275376, -0.0, 26.462438], [8.164475, 1.471, 15.456759], [6.791987, 1.471, 20.986521], [5.397555, 1.471, 26.513634], [6.0063, -0.0, 16.299103], [4.634298, 0.0, 21.793254], [15.121337, 0.0, 27.235094], [11.898514, 1.471, 16.264838], [10.488837, 1.471, 21.753741], [9.112485, 1.471, 27.257312], [15.215282, 0.0, 18.660574], [13.814899, -0.0, 24.152025], [9.156771, 1.471, 18.628196], [7.774845, 1.471, 24.126086], [12.243736, 0.0, 15.151305], [10.815163, 0.0, 20.633601], [9.439605, -0.0, 26.14232], [6.312711, 1.471, 15.162325], [4.954674, 1.471, 20.665979], [15.481993, 1.471, 26.131169], [6.391464, -0.0, 18.019914], [5.007288, 0.0, 23.513755], [12.344827, 1.471, 18.026974], [10.953804, 1.471, 23.517239], [9.08582, -0.0, 15.771907], [7.716522, 0.0, 21.272814], [6.338969, -0.0, 26.771975], [3.169001, 1.471, 15.779765], [13.689008, 1.471, 21.269331], [12.31479, 1.471, 26.791237]]}}, "run_times": ["r²SCAN relaxation of a strained layer in the DFT code, 2 runs (20 atoms): 24 to 26 s each on 16 vCPUs (AMD EPYC, Intel Xeon).", "r²SCAN bands and permittivity of a strained layer in the DFT code, 2 runs (20 atoms): 55 to 117 s each on 16 vCPUs (AMD EPYC).", "r²SCAN, HSE06, dielectric-dependent hybrid and spin–orbit levels of a strained layer in the DFT code, 2 runs (20 atoms): 68 to 73 s each on 16 vCPUs (AMD EPYC).", "r²SCAN relaxation of the superlattice (100 atoms): 70 s on 16 vCPUs (AMD EPYC)."]}